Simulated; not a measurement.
{"formula": "V5Ge3", "space_group": "P6_3/mcm", "property": "vacancy", "of": {"defect": "Ge vacancy", "charge": 0}, "method": {"name": "r²SCAN supercell, relaxed in a fixed cell", "program": "dft", "known_error": "In 25 pure metals the vacancy's energy was 0.3 eV from the measured one on average and up to 1.1 eV off; no alloy or metallic compound was checked, and of magnetic compounds only two oxides, whose O vacancies were 0.3 and 0.9 eV too high."}, "notes": ["It is in a ferrimagnetic supercell of 96 atoms that repeats every 12.3 Å.", "In the compound the chemical potential of Ge is at most its element's, and wherever it is lower, the vacancy costs less by as much.", "The remaining notes are on the crystal's structure and ground state.", "A real form can lie above another if it is made at high pressure or temperature. DFT can also misrank two forms, as r²SCAN puts rutile above anatase, and hcp Co above bcc.", "r²SCAN can give a metal moments that are too large, or that the real one lacks, and can choose the wrong order."], "caution": "The crystal's structure or ground state is in some doubt; see the notes after the results.", "values": {"formation_energy_with_its_atom_put_in_its_element_eV": 3.27, "the_same_with_no_atom_moved_eV": 3.62, "element_as": "Ge (space group Fd-3m)", "change_of_net_moment_muB": -0.2}, "structure": {"cell": {"a": 7.296, "c": 4.973}, "sites": [["V", "4d", "1/3", "2/3", 0], ["V", "6g", 0.2503, 0, 0.25], ["Ge", "6g", 0.6103, 0, 0.25]], "relaxed_in": "r²SCAN", "starting_structure": "a calculated one from the Materials Project"}, "ground_state": {"method": "r²SCAN", "program": "dft", "energy_above_hull_meV_per_atom": 39, "magnetic_order": "ferrimagnetic"}, "notes_on_the_results": {"notes": ["A magnetic order or a slight distortion makes its Ge atoms unlike, and this is the cheapest that was calculated.", "Relaxing moves the nearest atoms: 9 V by between 0.21 Å inwards and 0.38 Å outwards; 2 Ge by 0.07 Å inwards on average.", "A learned potential (PET-OMat) finds the crystal itself ready to distort, which may be its own error, so DFT started from the undistorted crystal. Other minima weren't looked for, and one may be lower. Also relaxed: another Ge, 0.11 eV higher (its largest move is V's 0.28 Å and its shortest new contact is V–V at 2.76 Å).", "The remaining notes are on the crystal's structure and ground state.", "The crystal lies 39 meV per atom above another structure of this formula, one from the Materials Project in space group I4/mcm.", "A non-collinear magnetic order, of which none was calculated, is likely to be lower.", "In its magnetic order, a distortion strains the crystal by up to 0.6% and shifts atoms by up to 0.03 Å, which is averaged out in the structure that is given."]}, "run_times": {"this_property": ["The learned potential PET-OMat, relaxations of a supercell with a vacancy (95 atoms, 2 defect positions): 67 s on 16 vCPUs (Intel Xeon).", "r²SCAN relaxation in a fixed cell, 3 runs (16 k-points, spin-polarised): from 8.1 min (96 atoms, 5 steps) to 15 min (95 atoms, 6 steps) on 16 vCPUs (AMD EPYC), summing to 35 min.", "r²SCAN single point, 3 runs (spin-polarised): from 15 s (16 atoms, 96 k-points) to 6.7 min (95 atoms, 16 k-points) on 16 vCPUs (AMD EPYC), summing to 8.2 min.", "r²SCAN single point, 2 runs (95 atoms, 120 k-points, spin-polarised): 9.3 to 35 min each on 32 vCPUs.", "Together these used 36 vCPU-hours.", "Its runs, timed or not, include those on the perfect crystal, but not any shared ones behind its element's energy."]}}